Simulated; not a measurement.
{"conductor": "RuAl (CsCl type)", "grain_boundary": "asymmetric 52.2° boundary (3 -4 0)/(2 -11 10) (Σ75)", "guest": "O", "series": ["O at the asymmetric 52.2° boundary (3 -4 0)/(2 -11 10) (Σ75) of RuAl (CsCl type)", "4.5 guests per nm² at the asymmetric 52.2° boundary (3 -4 0)/(2 -11 10) (Σ75) of RuAl (CsCl type)"], "method_of_the_energies": "Plane-wave PAW DFT in our DFT code, at 0 K, without vibrations or spin–orbit coupling. The periodic cell has 330 atoms, and two boundaries about 17 Å apart, which an inversion makes alike. r²SCAN relaxed its atoms (to 0.015 eV/Å, on a coarser mesh, and without the program's test for saddles) and its third vector. The energies are single points on a mesh of 16 k-points in the whole zone, in a single layer along the normal, with a Gaussian smearing of 0.15 eV extrapolated to none, and with the search for lower electronic states on. Those in PBEsol and RPBE are on r²SCAN's structures, scaled evenly to each method's own bulk volume. The plane waves fade out smoothly around 540 eV in r²SCAN, 510 eV in PBEsol and 510 eV in RPBE. The segregation energy is the mean cost of moving a guest to the boundary from the perfect crystal, so a negative one favours the boundary. In the perfect crystal the guest is taken as an added atom, and has the lowest of 1 form that r²SCAN relaxed, in holes that a learned potential proposed. That cell is fixed, and has 144 sites and 70 k-points. Any of the host's formula units that are gained or lost count at the bulk's energy. The clean boundary has the same cutoffs and k-points.", "method_of_the_resistance": "Landauer transmission at zero bias between two semi-infinite perfect crystals, from plane-wave PAW DFT in our DFT code, in r²SCAN, PBEsol and LAK (the meta-GGA of Lebeda, Aschebrock and Kümmel), all on one structure. The junction's potential comes from a slab of 468 atoms, with about 15 Å or more of each crystal, k-points that span 38 Å or more, a Gaussian smearing of 0.1 eV and no search for lower electronic states. Each crystal's potential comes from a bulk run of its own. The plane waves fade out smoothly around 540 eV in r²SCAN, 510 eV in PBEsol and 570 eV in LAK. The conductance per area, G, is averaged over the electrons' energies at 300 K, with the atoms at rest, and is summed over 50 inequivalent k-points in r²SCAN, on a fixed mesh of 12×8. With G₁ and G₂ the perfect crystals' ballistic conductances, the specific resistance is 1/G − (1/G₁ + 1/G₂)/2, a formula that takes the arriving electrons' directions to be randomised. 1 fΩ m² is 10⁻¹⁵ Ω m². The junction is one boundary of the periodic cell, cut midway to the next on each side, and not relaxed again. The program's second, refined self-consistent run was left out.", "structure_found_by": "The clean boundary is the lowest that r²SCAN relaxed after a search on learned potentials. Each of its repeats was given 6 guests. 4 independent searches, and one more from their best, made 7,032 trials on the learned NEP89 and PET-MAD-XS, many with annealing, that varied the guests' places and the host's atoms. The learned PET-MAD ranked the best, and another learned potential annealed the lowest again. r²SCAN relaxed 22 candidates, and this is the lowest that ended soundly, as the relaxation's mesh ranked them. No larger repeat was tried, and the search kept the boundary to a layer about 10 Å thick. The host could rebuild, so the added resistance includes any change of the host's own form, and the segregation energy any gain that the clean boundary's search had missed.", "tests": "For three lone O and C atoms at such boundaries in Ru and Cu, finer meshes at the boundary changed the segregation energy by at most 0.025 eV (2.5%). A finer sum over k-points, with 15 Å of each crystal in place of 11, changed the added resistance by at most 3% of itself. Thicker grains weren't tested with a guest. Without one, grains about 1.7 times as thick changed the resistance by 7% in MoSi2, by 4% in Cu and by under 2% in seven other conductors. On 15 ordered grain boundaries in 11 conductors, 25 Å of each crystal in the slab changed the resistance by at most 0.5%. As a second code, SIESTA with TBtrans repeated 21 of our smaller general boundaries and faults in PBEsol, on the same structures and by the same formula. Of those, 9 had guests, and all were drawn at random. Our DFT code's whole resistance differed from SIESTA's by a median 0.9%, and by at most 19%.", "lab_check": "We found no usable measurement of what a known amount of an impurity adds to a boundary's resistance. On elemental metals' clean boundaries this method missed its lab check, as in earlier studies, since real polycrystals resisted up to several times as much. These energies haven't been compared with measurements.", "geometry": {"chosen": "At random, from the boundaries with unlike planes on the two sides that fit a small periodic cell, are turned by over 15° and lie over 10° from a symmetric one, leaving out those near Σ3 to Σ11. It stands for a general boundary, but isn't a draw from a real film's.", "lower grain": {"plane": "(3 -4 0)", "along_x": "[0 0 -1]"}, "upper grain": {"plane": "(2 -11 10)", "along_x": "[-1 -2 -2]"}, "disorientation_deg": 52.2, "that_smallest_equivalent_rotation's_axis_from_the_boundary's_normal_deg": 90, "sigma": 75, "largest_strain_of_either_grain_in_the_plane_percent": 0.0, "r²SCAN_lattice_constants_A": [2.983, 2.983, 2.983]}, "doubts": ["Some of these results are doubtful; see the notes after them."], "guests_per_nm2": 4.5, "segregation_energy_eV": {"r²SCAN": -2.19, "PBEsol": -2.12, "RPBE": -2.25}, "resistance": {"r²SCAN": {"specific_resistance_fOhm_m2": 2.11, "conductance_per_fOhm_m2": 0.352, "perfect_crystal's_ballistic_conductance_per_fOhm_m2": {"lower grain": 1.36, "upper grain": 1.36}, "percent_of_channels_reflected": {"lower grain": 74.1, "upper grain": 74.2}, "percent_that_must_reflect_for_want_of_a_channel_at_the_same_wavevector_of_this_cell": {"lower grain": 4.0, "upper grain": 4.0}, "change_in_the_resistance_on_every_other_k_point_percent": 0.6}, "PBEsol": {"specific_resistance_fOhm_m2": 1.92, "conductance_per_fOhm_m2": 0.3769, "perfect_crystal's_ballistic_conductance_per_fOhm_m2": {"lower grain": 1.36, "upper grain": 1.37}, "percent_of_channels_reflected": {"lower grain": 72.3, "upper grain": 72.4}, "percent_that_must_reflect_for_want_of_a_channel_at_the_same_wavevector_of_this_cell": {"lower grain": 4.0, "upper grain": 4.0}, "change_in_the_resistance_on_every_other_k_point_percent": 0.5}, "LAK": {"specific_resistance_fOhm_m2": 2.32, "conductance_per_fOhm_m2": 0.3271, "perfect_crystal's_ballistic_conductance_per_fOhm_m2": {"lower grain": 1.35, "upper grain": 1.36}, "percent_of_channels_reflected": {"lower grain": 75.8, "upper grain": 75.9}, "percent_that_must_reflect_for_want_of_a_channel_at_the_same_wavevector_of_this_cell": {"lower grain": 4.0, "upper grain": 4.0}, "change_in_the_resistance_on_every_other_k_point_percent": 1.1}}, "its_range_across_methods_as_percent_of_their_mean": 18.9, "resistivity_that_one_such_boundary_across_a_line_every_10_nm_would_add_uOhm_cm": {"r²SCAN": 21.1, "PBEsol": 19.2, "LAK": 23.2}, "the_clean_boundary": {"r²SCAN_energy_J_m2": 1.7, "specific_resistance_fOhm_m2": {"r²SCAN": 1.34, "PBEsol": 1.28, "LAK": 1.41}}, "added_resistance": {"fOhm_m2": {"r²SCAN": 0.77, "PBEsol": 0.64, "LAK": 0.91}, "as_percent_of_the_clean": {"r²SCAN": 57.1, "PBEsol": 50.1, "LAK": 64.1}, "agreement": "Every method has the resistance rise.", "fOhm_m2_on_every_other_k_point": {"r²SCAN": 0.79, "PBEsol": 0.66, "LAK": 0.93}}, "the_boundary": {"about": "In r²SCAN, against the perfect crystal with as many atoms. An atom is disturbed if its dozen or so nearest neighbours lie, as a root mean square, over 0.26 Å from their places on either side, where one of the wrong element counts as missing. Those counts, the distances and the holes are of the host's atoms alone. A guest's neighbours reach to 1.25 times its shortest bond to another element, allowing for the atoms' sizes.", "guests": [{"height_over_the_boundary's_plane_A": -0.3, "neighbours_A": [["Al", 1.81], ["Al", 1.81], ["Al", 1.83]], "Voronoi_volume_A3": 12.3, "Bader_charge_e": -1.79}, {"height_over_the_boundary's_plane_A": 0.0, "neighbours_A": [["Al", 1.82], ["Al", 1.87], ["Al", 1.91], ["Ru", 2.34]], "Voronoi_volume_A3": 11.5, "Bader_charge_e": -1.68}, {"height_over_the_boundary's_plane_A": 0.1, "neighbours_A": [["Al", 1.82], ["Al", 1.86], ["Al", 1.92], ["Ru", 2.4]], "Voronoi_volume_A3": 11.9, "Bader_charge_e": -1.69}, {"height_over_the_boundary's_plane_A": -0.3, "neighbours_A": [["Al", 1.83], ["Al", 1.83], ["Al", 1.84], ["Ru", 2.27]], "Voronoi_volume_A3": 11.3, "Bader_charge_e": -1.72}, {"height_over_the_boundary's_plane_A": -0.4, "neighbours_A": [["Al", 1.76], ["Al", 1.78], ["Al", 1.78]], "Voronoi_volume_A3": 13.2, "Bader_charge_e": -1.79}, {"height_over_the_boundary's_plane_A": -0.3, "neighbours_A": [["Al", 1.8], ["Al", 1.84], ["Al", 1.86]], "Voronoi_volume_A3": 11.9, "Bader_charge_e": -1.76}], "the_guest_in_the_bulk": {"sort": "an added atom", "neighbours_A": [["Al", 1.81], ["Al", 1.81], ["Ru", 2.16], ["Ru", 2.16], ["Ru", 2.16], ["Ru", 2.16]], "Voronoi_volume_A3": 8.4, "Bader_charge_e": -1.46}, "host's_atoms_gained_by_each_repeat": 4, "with_the_guests": {"repeat's_area_A2": 133.5, "excess_volume_A3_per_A2": 0.81, "disturbed_atoms_per_nm2": 45.7, "thickness_of_their_layer_A": 6.8, "change_in_pairs_within_2.78_A_per_nm2": {"Al–Al": 5.2, "Al–Ru": -53.2, "Ru–Ru": 21.7}, "shortest_distances_A": {"Al–Al": {"here": 2.69, "in_the_bulk": 2.98}, "Al–Ru": {"here": 2.41, "in_the_bulk": 2.58}, "Ru–Ru": {"here": 2.36, "in_the_bulk": 2.98}}, "roomiest_hole's_distance_to_its_atoms_A": {"here": 2.37, "in_the_bulk": 1.67}}, "clean": {"repeat's_area_A2": 133.5, "excess_volume_A3_per_A2": 0.36, "disturbed_atoms_per_nm2": 35.2, "thickness_of_their_layer_A": 5.2, "change_in_pairs_within_2.78_A_per_nm2": {"Al–Al": 6.7, "Al–Ru": -33.0, "Ru–Ru": 10.5}, "shortest_distances_A": {"Al–Al": {"here": 2.46, "in_the_bulk": 2.98}, "Al–Ru": {"here": 2.38, "in_the_bulk": 2.58}, "Ru–Ru": {"here": 2.37, "in_the_bulk": 2.98}}, "roomiest_hole's_distance_to_its_atoms_A": {"here": 2.21, "in_the_bulk": 1.67}}}, "structure": {"repeat_in_the_plane_A": [[8.9491, 0.0, 0.0], [-2.983, 14.9152, 0.0]], "lower_crystal": {"fills_the_heights_below_A": -0.149, "vectors_A": [[-2.983, 0.0, 0.0], [0.0, -14.9152, 0.0], [0.0, -4.1763, 0.5966]], "atoms_A": [["Ru", 4.475, 7.458, 0.0], ["Al", 2.983, 9.546, -0.298]]}, "atoms_between_A": [["Ru", 4.477, 7.462, -0.011], ["Ru", -1.492, 7.458, 0.0], ["Ru", 1.489, 7.454, 0.011], ["Al", 2.981, 5.392, 0.343], ["Al", 5.959, 5.393, 0.348], ["Al", 0.002, 5.387, 0.349], ["Ru", 4.471, 3.302, 0.588], ["Ru", 7.45, 3.306, 0.59], ["Ru", 1.494, 3.298, 0.592], ["Al", 5.963, 1.187, 0.809], ["Al", 0.008, 1.191, 0.826], ["Al", 2.97, 1.186, 0.837], ["Ru", 4.479, 14.024, 1.229], ["Ru", 1.499, 14.025, 1.23], ["Ru", -1.498, 14.015, 1.24], ["Al", 0.011, 11.914, 1.475], ["Al", 5.958, 11.906, 1.477], ["Al", 2.991, 11.917, 1.487], ["Ru", -1.489, 9.817, 1.762], ["Ru", 1.496, 9.824, 1.767], ["Ru", 4.476, 9.818, 1.771], ["Al", 2.991, 7.766, 2.133], ["Al", 5.959, 7.763, 2.135], ["Al", -0.001, 7.763, 2.139], ["Ru", 7.448, 5.698, 2.456], ["Ru", 4.466, 5.697, 2.464], ["Ru", 1.498, 5.674, 2.467], ["Al", 2.992, 3.59, 2.629], ["Al", -0.02, 3.599, 2.631], ["Al", 5.964, 3.615, 2.65], ["Ru", 7.454, 1.487, 2.87], ["Ru", 4.478, 1.482, 2.883], ["Ru", 1.473, 1.49, 2.927], ["Al", 0.001, 14.345, 3.345], ["Al", 3.007, 14.317, 3.35], ["Al", 5.949, 14.328, 3.355], ["Ru", -1.48, 12.21, 3.56], ["Ru", 1.494, 12.225, 3.575], ["Ru", 4.486, 12.199, 3.592], ["Al", 0.0, 10.122, 3.801], ["Al", 5.966, 10.12, 3.809], ["Al", 2.992, 10.132, 3.817], ["Ru", 1.498, 8.098, 4.272], ["Ru", -1.519, 8.05, 4.292], ["Ru", 4.485, 8.091, 4.337], ["Al", 0.03, 6.022, 4.569], ["Al", 5.935, 6.01, 4.614], ["Al", 2.952, 6.035, 4.63], ["Ru", 1.496, 3.866, 4.757], ["Ru", 4.41, 3.927, 4.759], ["Al", 5.989, 1.801, 4.78], ["Ru", 7.5, 3.943, 4.781], ["Al", 3.007, 1.795, 4.842], ["Al", -0.097, 1.806, 4.864], ["Ru", -1.536, 14.689, 5.512], ["Al", 6.004, 12.582, 5.529], ["Al", 0.004, 12.688, 5.531], ["Al", 2.976, 12.578, 5.544], ["Ru", 1.532, 14.671, 5.566], ["Ru", 4.496, 14.598, 5.597], ["Al", 0.041, 8.34, 6.363], ["Al", 3.065, 8.409, 6.444], ["Al", 5.931, 8.275, 6.641], ["Al", 5.908, 4.231, 6.739], ["Ru", 7.459, 6.156, 6.768], ["O", 0.036, 11.478, 6.804], ["Ru", 4.567, 2.005, 6.823], ["Ru", 1.447, 6.254, 6.825], ["Ru", 1.402, 1.81, 6.875], ["Ru", 7.277, 2.126, 6.887], ["Ru", 2.85, 3.949, 6.893], ["Ru", 4.347, 6.164, 6.924], ["Ru", 0.174, 4.126, 6.932], ["O", 2.943, 11.461, 6.965], ["O", 6.077, 11.476, 6.98], ["O", -1.451, 9.219, 6.985], ["O", 1.536, 9.177, 7.206], ["O", 4.528, 9.304, 7.309], ["Al", -1.334, 10.845, 7.745], ["Al", 1.415, 10.905, 7.769], ["Al", 4.498, 11.048, 7.831], ["Al", 3.479, 13.977, 8.077], ["Ru", 5.904, 13.445, 8.093], ["Ru", 1.109, 14.648, 8.13], ["Ru", 8.237, 0.86, 8.625], ["Al", 1.734, 0.154, 8.689], ["Ru", 3.117, 2.333, 8.893], ["Al", 5.706, 1.667, 8.933], ["Ru", 7.157, 3.83, 8.955], ["Ru", 6.12, 6.546, 9.023], ["Ru", 2.172, 5.09, 9.058], ["Al", 0.667, 2.986, 9.077], ["Al", -0.269, 5.873, 9.114], ["Al", 4.625, 4.412, 9.134], ["Ru", 1.225, 7.943, 9.173], ["Al", 3.648, 7.147, 9.402], ["Al", -1.309, 8.591, 9.634], ["Ru", 5.123, 9.24, 9.635], ["Ru", 0.129, 10.707, 9.933], ["Ru", 4.127, 12.106, 10.043], ["Al", 2.645, 10.006, 10.046], ["Al", 6.545, 11.387, 10.154], ["Al", 1.644, 12.799, 10.196], ["Ru", -0.806, 13.355, 10.319], ["Ru", 3.179, 14.813, 10.532], ["Al", 5.673, 14.113, 10.583], ["Al", 3.66, 0.579, 10.72], ["Ru", 1.16, 1.323, 10.852], ["Al", 7.62, 2.048, 10.908], ["Ru", 5.12, 2.76, 11.014], ["Al", 2.63, 3.452, 11.133], ["Ru", 0.154, 4.177, 11.156], ["Al", 6.603, 4.88, 11.23], ["Ru", 4.115, 5.539, 11.319], ["Al", 1.645, 6.254, 11.382], ["Ru", -0.809, 6.916, 11.432], ["Al", 5.651, 7.584, 11.55], ["Ru", 3.151, 8.275, 11.709], ["Al", 0.663, 8.982, 11.773], ["Ru", -1.854, 9.659, 11.917], ["Al", 4.624, 10.378, 11.979], ["Ru", 2.142, 11.115, 12.17], ["Al", -0.356, 11.764, 12.289], ["Ru", 6.112, 12.451, 12.398], ["Al", 3.638, 13.168, 12.445], ["Ru", 1.164, 13.845, 12.55], ["Al", -1.316, 14.517, 12.648], ["Ru", 8.114, 0.345, 12.779], ["Al", 5.632, 1.027, 12.841], ["Ru", 3.138, 1.727, 12.971], ["Al", 0.642, 2.463, 13.071], ["Ru", 7.11, 3.149, 13.146], ["Al", 4.617, 3.851, 13.263], ["Ru", 2.134, 4.548, 13.34], ["Al", -0.353, 5.246, 13.423], ["Ru", 6.121, 5.932, 13.499], ["Al", 3.635, 6.611, 13.627], ["Ru", 1.152, 7.313, 13.692], ["Al", -1.33, 7.985, 13.785], ["Ru", 5.121, 8.689, 13.894], ["Al", 2.648, 9.381, 14.001], ["Ru", 0.159, 10.067, 14.106], ["Al", 6.624, 10.751, 14.226], ["Ru", 4.134, 11.474, 14.317], ["Al", 1.638, 12.174, 14.454], ["Ru", -0.85, 12.866, 14.55], ["Al", 5.614, 13.573, 14.654], ["Ru", 3.129, 14.267, 14.745], ["Al", 3.63, 0.038, 14.837], ["Ru", 1.144, 0.747, 14.939], ["Al", 7.607, 1.452, 15.034], ["Ru", 5.12, 2.133, 15.137], ["Al", 2.632, 2.845, 15.228], ["Ru", 0.148, 3.54, 15.339], ["Al", 6.61, 4.232, 15.415], ["Ru", 4.13, 4.922, 15.531], ["Al", 1.644, 5.623, 15.61], ["Ru", -0.839, 6.312, 15.712], ["Al", 5.621, 7.006, 15.798], ["Ru", 3.139, 7.701, 15.91], ["Al", 0.656, 8.387, 15.999], ["Ru", 7.118, 9.076, 16.106], ["Al", 4.636, 9.782, 16.192], ["Ru", 2.15, 10.472, 16.306], ["Al", -0.337, 11.166, 16.401], ["Ru", 6.123, 11.872, 16.508], ["Al", 3.633, 12.574, 16.615]], "upper_crystal": {"fills_the_heights_above_A": 16.665, "vectors_A": [[-8.9491, 0.0, 0.0], [2.983, -14.9152, 0.0], [3.9774, 1.3921, 0.1989]], "atoms_A": [["Ru", 9.102, -3.038, 16.515], ["Al", 6.616, -2.342, 16.615]]}}, "notes_on_the_results": {"doubts": ["The host has changed its form, which the added resistance includes. With the guests taken out again, r²SCAN relaxes it to 4.47 eV a repeat above the clean form, where it has 1.82 fΩ m² against the clean form's 1.34.", "Fewer than two of the independent searches ended on a form that r²SCAN puts within 0.03 J/m² of this one, so a lower one may well exist.", "Moments lower the cell with its guests by 0.03 eV in r²SCAN (with up to 0.5 μB). Not every method gains by them, so they may be a functional's error. The energy takes that state, unrelaxed, but the structure and the resistance are those of the higher state without spin."]}, "run_times": ["search for the boundary's low forms, on the learned potentials NEP89, PET-MAD-XS and PET-MAD, 5 runs: 7,573 to 7,957 s each on 32 vCPUs (AMD EPYC).", "anneals by molecular dynamics, and relaxations with a learned potential, and not DFT, 2 runs (322 to 326 atoms): 588 to 603 s each on one shared H100.", "r²SCAN relaxation of a form of the boundary, in our DFT code, 22 runs (322 to 330 atoms): 209 to 1,159 s each on 32 vCPUs (AMD EPYC, AMD EPYC 9755, Intel Xeon).", "r²SCAN single points of the grains' perfect crystals, in our DFT code, 2 runs (2 atoms): 7 to 11 s each on one H200.", "r²SCAN relaxation of the clean boundary, in our DFT code (310 atoms): 16 s on one H200.", "relaxations of the guest in the perfect crystal's holes, on the learned potential PET-MAD (145 atoms): 108 s on 32 vCPUs (AMD EPYC).", "r²SCAN relaxation of the guest in the perfect crystal, in our DFT code (145 atoms): 10 s on one H200.", "r²SCAN single point of the perfect supercell, in our DFT code, 2 runs (144 atoms): 10 to 57 s each on one H200.", "r²SCAN single point of the guest in the perfect crystal, in our DFT code (145 atoms): 59 s on one H200.", "PBEsol relaxation of the bulk, in our DFT code (2 atoms): 6 s on 16 vCPUs (AMD EPYC).", "PBEsol single point of the guest in the perfect crystal, in our DFT code (145 atoms): 39 s on one H200.", "PBEsol single point of the perfect supercell, in our DFT code (144 atoms): 30 s on one H200.", "RPBE relaxation of the bulk, in our DFT code (2 atoms): 6 s on 16 vCPUs (AMD EPYC).", "RPBE single point of the guest in the perfect crystal, in our DFT code (145 atoms): 38 s on one H200.", "RPBE single point of the perfect supercell, in our DFT code (144 atoms): 30 s on one H200.", "r²SCAN single point of the bicrystal with its guests, in our DFT code (330 atoms): 447 s on one H100.", "PBEsol single point of the bicrystal with its guests, in our DFT code (330 atoms): 79 s on one H100.", "PBEsol single points of the grains' perfect crystals, in our DFT code (2 atoms): 10 s on one H200.", "RPBE single point of the bicrystal with its guests, in our DFT code (330 atoms): 91 s on one H100.", "RPBE single points of the grains' perfect crystals, in our DFT code (2 atoms): 10 s on one H200.", "r²SCAN single point of the bicrystal, in our DFT code (310 atoms): 264 s on one H100.", "PBEsol single point of the bicrystal, in our DFT code (310 atoms): 63 s on one H200.", "RPBE single point of the bicrystal, in our DFT code (310 atoms): 69 s on one H200.", "r²SCAN transmission in our DFT code, 2 runs (462 to 468 atoms): 847 to 866 s each on one H100.", "PBEsol transmission in our DFT code (468 atoms): 747 s on one H100.", "LAK transmission in our DFT code (468 atoms): 956 s on one H100.", "r²SCAN transmission in our DFT code (458 atoms): 410 s on one H200.", "PBEsol transmission in our DFT code (458 atoms): 364 s on one H200.", "LAK transmission in our DFT code (458 atoms): 441 s on one H200.", "r²SCAN relaxation of the boundary with its guests taken out again, in our DFT code (318 atoms): 31 s on one H100."]}